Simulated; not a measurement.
{"formula": "SnC2O4", "space_group": "C2/c", "property": "refractive index and optical absorption", "method": {"name": "r²SCAN+rVV10 by independent particles, moved to HSE06's gap, without excitons, local fields, phonons or spin–orbit coupling", "program": "dft", "known_error": "In our tests on 54 crystals with direct gaps over 1.2 eV, it missed the refractive index measured below the gap by 3% on average, while Abbe numbers were about a quarter too high, and absorption near the edge was often only half the measured."}, "notes": ["Local fields would lower the index and the absorption most for light polarised perpendicular to its chains.", "The onsets share the error of HSE06's gap. In our tests on 150 semiconductors to which it gave 1 to 4 eV, HSE06 missed the measured gap by 0.3 eV on average, and was up to about 1 eV too narrow in ionic ones.", "Coordinates of k are in the reciprocal axes of the conventional cell.", "The remaining notes are on the crystal's structure and ground state.", "The gap in r²SCAN+rVV10 is typically 20 to 30% too narrow, by our tests."], "values": {"refractive_index_at_long_wavelengths": 1.86, "electronic_permittivity": 3.45, "refractive_index_at_589_nm": 1.9, "refractive_index_at_589_nm_by_polarisation": {"at 3° from c": 1.84, "along b": 1.89, "nearly perpendicular to the bc plane": 1.98}, "birefringence_at_long_wavelengths": 0.134, "birefringence_at_589_nm": 0.146, "abbe_number": 25, "onset_of_direct_absorption_at_1_per_μm_eV": 3.84, "onset_above_band_gap_eV": 0.02, "onset_of_direct_absorption_at_10_per_μm_eV": 5.56, "direct_absorption_at_589_nm_per_μm": 0, "efficiency_of_an_ideal_solar_cell_0.5_μm_thick_by_direct_absorption_percent": 0.2}, "structure": {"cell": {"a": 10.261, "b": 5.421, "c": 8.166, "beta": 124.76}, "sites": [["Sn", "4e", 0, 0.1245, 0.25], ["C", "8f", 0.1975, 0.2979, 0.0327], ["O", "8f", 0.066, 0.1904, 0.9596], ["O", "8f", 0.2481, 0.4735, 0.152]], "relaxed_in": "r²SCAN+rVV10", "starting_structure": "a calculated one from the Materials Project"}, "ground_state": {"method": "r²SCAN+rVV10", "program": "dft", "energy_above_hull_meV_per_atom": 170, "magnetic_order": "none"}, "notes_on_the_results": {"notes": ["Every transition is moved up by 0.99 eV, which makes the least direct gap 3.84 eV, as in HSE06. That is also its band gap, to within 0.02 eV.", "The transition across r²SCAN+rVV10's least direct gap, at a point near k = (1, 0.22, 0), is weak: its Kane energy 2|p|²/m is 0.14 eV, as a mean over polarisations. The first transition at that point whose mean Kane energy is 1 eV or more lies 2.07 eV higher.", "Some polarisation reaches 1 per μm at 3.84 eV, and at 4.14 eV all of them do, a spread of 0.30 eV.", "Up to 11 eV, the mean ε₂, smoothed, has 5 peaks, of which the lowest in energy and the most prominent are 0.82 at 4.6 eV, 4.4 at 6.4 eV, 4.3 at 9.1 eV and 3.0 at 10.4 eV.", "The mean indices, the absorption, its onsets and the efficiency are from n and k averaged over the three principal polarisations, whose permittivities are the eigenvalues of the complex tensor. The electronic permittivity is the mean of those eigenvalues in the static limit, and so needn't be the mean index squared."]}, "run_times": {"this_property": ["HSE06 single point with band energies (14 atoms, 60 k-points, bands at 3 k-points): 2.4 min on 16 vCPUs (AMD EPYC).", "r²SCAN+rVV10 single point with independent-particle optics, 2 runs (14 atoms, 100 k-points): 22 s (1 k-point for the optics, 23 empty bands) and 7.5 min (42 empty bands) on 4 vCPUs (AMD EPYC).", "Together these used 70 vCPU-minutes."]}}